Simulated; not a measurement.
{"material": "amorphous SiO₂/largely crystalline HfO₂ with an oxide layer of Sn, at 10.9×10¹⁴ cations/cm²", "family": "thinner and thicker dipole layers between amorphous silica and largely crystalline hafnia", "design": {"dopant": "Sn", "codopant": null, "share": 50, "cations": 12}, "added_cations_1e14_per_cm2": {"Sn": 10.88}, "method": "Learned potentials made this structure. NEP89 quenched the two films, and PET-MAD relaxed them, and then, with every mass set to 25 u, melted the middle of the stack at 5000 K, held it at 3200 K for 4.5 ps, cooled it to 1400 K in 9 ps and then to 100 K, and relaxed it. r²SCAN at 500 eV (PAW, Γ point, dipole correction) then relaxed it for up to 12 steps, towards 0.12 eV/Å. Atoms tagged 0 stayed where the potentials put them, and those tagged 2 moved as one body. The undoped stacks' and crystalline oxides' values were calculated beforehand in the DFT code, with the same PAW files. A threshold shift is the vacuum step of a blank, which is the same stack with a layer of HfO₂, less this stack's. The blank's layer has as many cations as this one. What HSE06 adds to the blank is taken from a blank with eight. No cell was tested for whether bonds still join the silica to the hafnia.", "check_against_measurements": "At this dose the method failed its check. With La, Al and Y, mean shifts from the blank were 0.37 V off, where predicting no shift gives 0.29, though the three came out in the measured order. From the stack with no layer, which wasn't the check's zero, they were 0.20 V off. The measured values were interpolated or scaled from other doses, and the other elements and quantities are unchecked at this one. No measured shift was compared for Sn.", "limits": "There is no silicon channel, gate metal or fixed charge, and the layer was put at the interface by hand. The potentials have no explicit long-range electrostatics. PET-MAD's energies favour large dipoles more than r²SCAN's do, so it probably exaggerates differences between layers. The slab's free faces can set its gap. The melt's height is fixed by an assumed volume for each oxide, which the added thickness mostly repeats.", "note": "This is one small glass. Its step scatters from glass to glass by 0.6 to 1.2 V, depending on the layer, so only the mean of many is a prediction. A state's shares are as the DFT code divides it among the atoms, and another division would give other shares.", "zero_of_the_shifts": "The blank only adds HfO₂ to HfO₂, which should shift nothing, yet its vacuum step lies 0.41 ± 0.05 V from that of the stack with no layer, for an unknown cause. So the zero of these shifts is unsure by about that much, and those from the blank were mostly more negative than the measured ones.", "threshold_shift_of_all_cells_V": {"mean": 0.073, "standard_error": 0.07, "cells": 122, "mean_from_the_stack_with_no_layer": 0.473}, "r2SCAN": {"vacuum_step_hafnia_less_silica_eV": -2.134, "slab_gap_eV": 2.633, "highest_filled_state_shares": {"O": 0.96, "Si": 0.0, "Hf": 0.01, "Sn": 0.02}, "lowest_empty_state_shares": {"O": 0.59, "Si": 0.01, "Hf": 0.02, "Sn": 0.38}, "threshold_shift_V": 0.407, "largest_force_left_eV_per_angstrom": 0.074, "dopants": {"Sn": {"effective_coordination_number": 5.05, "oxygen_bond_angstrom": 2.038, "share_of_its_oxygens_on_Si": 0.22, "share_of_its_oxygens_on_Hf": 0.42}}, "Si_O_Si_bridges": 44, "oxygens_on_one_Si": 8, "O_O_bonds": 0}, "structure_from_the_learned_potentials": {"cell_angstrom": [10.5, 10.5, 31.0], "elements": "O O O Si O Si Si Si Si O O O Si O O Si O O Si O Si O O Si O Si O Si O Si O O O O O Si O O Si O Si O O O O O O Si O O O O O O O Si O Si Si Si Si O Si O O O O O Si O O O O Hf O Hf Hf O O O O O O O O O Hf Hf O O O Hf O Hf O O O O Hf O Hf O O O Hf O Hf Hf O O O O Hf Hf Hf O Hf Hf O Hf O O O Hf Hf Hf O O O Hf O Hf O O O O O O O O Hf O O O Sn O O O Sn O O O O Sn Sn O O Sn O O Sn O O O Sn Sn Sn O Sn O O O O O O O O Sn Sn O", "tags": "101001111001011111000011000010001111110101010010000100011110101101010100221221221222211121211122222122112111212212211112111122121221112121111222111111111111111111111111111111111111", "positions_angstrom": [[2.17, 4.453, 13.142], [8.64, 5.703, 7.744], [2.248, 9.824, 9.332], [5.654, 4.928, 6.934], [6.681, 10.021, 9.043], [5.969, 0.953, 9.33], [9.57, 6.289, 13.33], [1.729, 7.819, 12.533], [1.733, 4.878, 9.51], [6.353, 4.644, 8.38], [8.553, 8.902, 7.626], [0.717, 2.474, 12.465], [1.719, 0.686, 8.725], [8.864, 1.692, 11.56], [6.486, 8.857, 11.762], [9.408, 0.172, 11.334], [4.694, 0.692, 10.302], [0.487, 0.077, 11.676], [2.967, 1.622, 6.156], [2.766, 3.223, 5.845], [8.082, 9.222, 9.123], [2.188, 3.916, 8.214], [8.139, 7.92, 10.106], [1.444, 1.361, 11.559], [8.873, 7.211, 5.597], [7.969, 4.474, 8.591], [9.904, 9.843, 5.585], [2.728, 4.519, 6.798], [9.41, 6.465, 14.965], [0.227, 0.651, 6.126], [0.451, 7.987, 6.966], [4.494, 1.259, 5.662], [9.944, 4.722, 13.058], [9.138, 10.277, 9.785], [8.323, 4.14, 10.149], [2.859, 8.367, 9.576], [1.479, 1.71, 9.963], [2.925, 6.936, 13.148], [8.563, 2.838, 6.203], [2.921, 1.198, 12.159], [8.208, 5.837, 6.173], [6.834, 2.037, 10.11], [2.876, 1.287, 7.75], [5.453, 1.17, 12.86], [8.455, 3.114, 7.817], [5.592, 3.574, 6.069], [8.231, 6.888, 12.623], [9.53, 8.482, 6.412], [0.432, 0.506, 7.741], [6.58, 5.996, 6.126], [1.726, 0.815, 5.464], [2.009, 7.92, 10.919], [4.114, 5.325, 7.06], [0.811, 6.047, 8.752], [7.326, 1.817, 5.788], [7.95, 8.204, 11.717], [4.13, 9.408, 12.21], [4.361, 0.5, 11.898], [5.029, 8.26, 11.446], [1.43, 6.865, 7.5], [0.758, 4.064, 12.362], [1.761, 5.754, 6.349], [7.804, 2.857, 11.084], [0.813, 4.405, 10.768], [8.563, 4.352, 5.517], [1.61, 9.002, 13.658], [5.712, 1.647, 7.901], [4.434, 8.307, 9.923], [5.797, 2.002, 6.33], [8.832, 9.461, 12.251], [2.737, 7.598, 8.131], [9.898, 2.016, 5.822], [8.145, 3.027, 23.723], [9.619, 10.026, 25.108], [4.275, 1.244, 21.616], [9.621, 3.026, 25.108], [1.782, 8.276, 24.004], [4.273, 8.304, 21.101], [0.415, 4.774, 25.475], [2.895, 6.526, 23.72], [1.423, 4.69, 18.082], [5.616, 6.528, 23.526], [8.474, 1.277, 25.536], [3.223, 4.776, 25.534], [8.143, 6.529, 23.724], [5.236, 6.71, 11.805], [5.15, 3.179, 21.479], [3.23, 8.19, 19.294], [0.414, 8.276, 25.478], [9.604, 1.055, 21.012], [5.615, 10.026, 23.527], [5.503, 10.064, 21.389], [1.236, 4.761, 21.664], [0.34, 6.734, 21.427], [0.368, 3.025, 23.52], [5.663, 1.275, 25.483], [2.897, 3.026, 23.719], [8.474, 8.278, 25.536], [4.369, 3.025, 25.11], [3.771, 3.131, 19.945], [7.032, 1.277, 24.012], [3.222, 1.277, 25.533], [4.439, 10.337, 19.462], [6.761, 8.241, 21.822], [7.034, 4.777, 24.01], [9.472, 8.388, 21.714], [5.346, 6.545, 21.331], [0.322, 9.891, 21.304], [0.366, 10.025, 23.521], [6.648, 4.9, 21.795], [0.366, 6.526, 23.521], [8.475, 4.778, 25.535], [8.16, 8.163, 20.127], [7.03, 8.277, 24.013], [1.784, 4.774, 24.004], [1.57, 1.184, 21.827], [2.575, 4.814, 19.937], [2.906, 1.265, 20.083], [4.376, 2.544, 15.16], [4.366, 10.025, 25.111], [1.524, 8.337, 21.953], [2.647, 1.572, 18.03], [1.619, 6.307, 15.543], [7.8, 4.755, 19.95], [1.783, 1.276, 24.004], [9.619, 6.526, 25.107], [6.476, 3.073, 20.044], [5.664, 4.775, 25.48], [7.154, 1.274, 18.049], [4.367, 6.524, 25.11], [5.618, 3.025, 23.526], [7.862, 1.583, 20.057], [7.647, 8.785, 17.955], [9.898, 9.174, 19.464], [3.221, 8.276, 25.532], [4.038, 4.972, 21.6], [0.414, 1.277, 25.475], [6.82, 1.255, 21.874], [4.865, 8.182, 18.049], [9.17, 6.266, 20.39], [0.142, 2.824, 21.45], [2.894, 10.026, 23.72], [8.143, 10.027, 23.723], [5.662, 8.276, 25.485], [3.253, 4.316, 15.1], [1.925, 8.313, 17.616], [7.083, 3.499, 12.364], [4.129, 5.248, 16.572], [8.414, 7.65, 16.456], [6.894, 4.712, 17.942], [1.848, 10.348, 16.065], [4.973, 0.068, 16.41], [6.629, 6.961, 16.066], [0.168, 5.518, 16.654], [3.754, 5.484, 12.117], [10.118, 8.832, 16.27], [9.856, 3.682, 16.554], [7.822, 3.056, 17.097], [9.373, 6.482, 17.734], [8.757, 3.154, 18.881], [0.899, 2.732, 17.677], [7.022, 10.058, 19.989], [4.696, 4.476, 13.592], [1.271, 2.821, 19.789], [3.354, 1.166, 16.202], [5.987, 10.01, 17.996], [5.956, 2.812, 13.838], [3.145, 5.257, 10.248], [1.535, 8.387, 15.524], [7.329, 2.865, 15.24], [10.268, 1.117, 17.83], [1.784, 6.756, 19.987], [0.285, 7.079, 12.63], [1.985, 2.913, 15.883], [4.136, 6.135, 19.297], [1.807, 9.959, 19.737], [6.692, 6.63, 19.727], [0.534, 9.82, 17.917], [5.519, 6.236, 17.591], [8.914, 3.616, 21.235]]}, "structure_after_r2SCAN": {"cell_angstrom": [10.5, 10.5, 31.0], "elements": "O O O Si O Si Si Si Si O O O Si O O Si O O Si O Si O O Si O Si O Si O Si O O O O O Si O O Si O Si O O O O O O Si O O O O O O O Si O Si Si Si Si O Si O O O O O Si O O O O Hf O Hf Hf O O O O O O O O O Hf Hf O O O Hf O Hf O O O O Hf O Hf O O O Hf O Hf Hf O O O O Hf Hf Hf O Hf Hf O Hf O O O Hf Hf Hf O O O Hf O Hf O O O O O O O O Hf O O O Sn O O O Sn O O O O Sn Sn O O Sn O O Sn O O O Sn Sn Sn O Sn O O O O O O O O Sn Sn O", "tags": "101001111001011111000011000010001111110101010010000100011110101101010100221221221222211121211122222122112111212212211112111122121221112121111222111111111111111111111111111111111111", "positions_angstrom": [[2.101, 4.511, 13.035], [8.64, 5.703, 7.744], [2.24, 9.834, 9.358], [5.654, 4.928, 6.934], [6.681, 10.021, 9.043], [5.96, 0.944, 9.315], [9.496, 6.245, 13.186], [1.674, 7.772, 12.419], [1.716, 4.867, 9.478], [6.353, 4.644, 8.38], [8.553, 8.902, 7.626], [0.708, 2.467, 12.457], [1.719, 0.686, 8.725], [8.83, 1.707, 11.591], [6.474, 8.904, 11.729], [9.372, 0.189, 11.343], [4.665, 0.696, 10.27], [0.452, 0.082, 11.649], [2.967, 1.622, 6.156], [2.766, 3.223, 5.845], [8.082, 9.222, 9.123], [2.188, 3.916, 8.214], [8.13, 7.915, 10.08], [1.417, 1.354, 11.542], [8.873, 7.211, 5.597], [7.969, 4.474, 8.591], [9.904, 9.843, 5.585], [2.728, 4.519, 6.798], [9.265, 6.459, 14.802], [0.227, 0.651, 6.126], [0.451, 7.987, 6.966], [4.494, 1.259, 5.662], [9.864, 4.677, 12.957], [9.113, 10.289, 9.799], [8.33, 4.134, 10.144], [2.866, 8.38, 9.539], [1.47, 1.716, 9.956], [2.89, 6.949, 13.087], [8.563, 2.838, 6.203], [2.888, 1.179, 12.158], [8.208, 5.837, 6.173], [6.835, 2.012, 10.097], [2.876, 1.287, 7.75], [5.407, 1.142, 12.826], [8.455, 3.114, 7.817], [5.592, 3.574, 6.069], [8.166, 6.865, 12.511], [9.53, 8.482, 6.412], [0.432, 0.506, 7.741], [6.58, 5.996, 6.126], [1.726, 0.815, 5.464], [1.999, 7.855, 10.831], [4.114, 5.325, 7.06], [0.811, 6.047, 8.752], [7.326, 1.817, 5.788], [7.921, 8.219, 11.673], [4.1, 9.398, 12.172], [4.32, 0.485, 11.853], [5.029, 8.292, 11.394], [1.43, 6.865, 7.5], [0.705, 4.048, 12.289], [1.761, 5.754, 6.349], [7.777, 2.862, 11.06], [0.782, 4.367, 10.705], [8.563, 4.352, 5.517], [1.514, 9.007, 13.465], [5.712, 1.647, 7.901], [4.44, 8.344, 9.876], [5.797, 2.002, 6.33], [8.812, 9.454, 12.25], [2.737, 7.598, 8.131], [9.898, 2.016, 5.822], [7.841, 3.132, 23.378], [9.314, 10.131, 24.762], [3.996, 1.34, 21.283], [9.316, 3.131, 24.762], [1.477, 8.381, 23.659], [3.984, 8.405, 20.813], [0.11, 4.879, 25.13], [2.59, 6.631, 23.375], [1.238, 4.766, 17.795], [5.311, 6.633, 23.181], [8.169, 1.382, 25.191], [2.918, 4.881, 25.189], [7.839, 6.634, 23.379], [5.238, 6.746, 11.744], [4.87, 3.275, 21.142], [2.98, 8.287, 18.996], [0.11, 8.382, 25.133], [9.328, 1.149, 20.672], [5.31, 10.132, 23.182], [5.211, 10.149, 21.058], [0.948, 4.856, 21.322], [0.059, 6.84, 21.092], [0.064, 3.13, 23.174], [5.358, 1.381, 25.138], [2.592, 3.132, 23.374], [8.17, 8.384, 25.191], [4.064, 3.13, 24.765], [3.492, 3.236, 19.625], [6.727, 1.383, 23.666], [2.917, 1.382, 25.188], [4.157, 10.413, 19.146], [6.479, 8.321, 21.475], [6.729, 4.882, 23.665], [9.187, 8.503, 21.372], [5.064, 6.639, 20.999], [0.041, 9.997, 20.966], [0.061, 10.13, 23.176], [6.368, 5.017, 21.448], [0.062, 6.632, 23.176], [8.171, 4.884, 25.19], [7.896, 8.251, 19.787], [6.725, 8.383, 23.668], [1.479, 4.88, 23.659], [1.284, 1.291, 21.495], [2.322, 4.928, 19.64], [2.632, 1.367, 19.762], [4.223, 2.653, 15.026], [4.061, 10.131, 24.766], [1.24, 8.449, 21.604], [2.42, 1.665, 17.719], [1.44, 6.36, 15.342], [7.546, 4.835, 19.633], [1.478, 1.382, 23.659], [9.315, 6.632, 24.762], [6.195, 3.171, 19.713], [5.359, 4.881, 25.135], [6.891, 1.353, 17.761], [4.062, 6.63, 24.765], [5.313, 3.131, 23.181], [7.577, 1.666, 19.758], [7.406, 8.888, 17.628], [9.64, 9.254, 19.128], [2.917, 8.381, 25.187], [3.758, 5.066, 21.307], [0.109, 1.382, 25.13], [6.529, 1.346, 21.54], [4.623, 8.272, 17.756], [8.872, 6.356, 20.113], [-0.145, 2.921, 21.108], [2.589, 10.132, 23.375], [7.838, 10.132, 23.378], [5.357, 8.381, 25.14], [3.076, 4.416, 14.925], [1.674, 8.373, 17.354], [6.972, 3.538, 12.267], [3.934, 5.356, 16.385], [8.211, 7.728, 16.181], [6.696, 4.774, 17.622], [1.62, 10.411, 15.804], [4.702, 0.105, 16.101], [6.444, 7.012, 15.79], [-0.041, 5.63, 16.448], [3.745, 5.543, 12.014], [9.917, 8.883, 15.968], [9.649, 3.8, 16.32], [7.645, 3.113, 16.831], [9.143, 6.593, 17.516], [8.525, 3.217, 18.615], [0.682, 2.808, 17.356], [6.735, 10.135, 19.666], [4.629, 4.541, 13.482], [0.985, 2.889, 19.452], [3.112, 1.238, 15.897], [5.734, 10.097, 17.68], [5.804, 2.852, 13.692], [3.139, 5.242, 10.191], [1.375, 8.425, 15.313], [7.231, 2.763, 15.006], [10.021, 1.213, 17.455], [1.508, 6.854, 19.666], [0.242, 7.008, 12.507], [1.768, 2.989, 15.587], [3.883, 6.263, 19.045], [1.52, 10.083, 19.395], [6.416, 6.715, 19.343], [0.279, 9.921, 17.594], [5.346, 6.348, 17.348], [8.61, 3.687, 20.939]]}, "run_times": ["melt and quench of 2 cells with the learned potential PET-MAD, 64 runs (180 atoms): 2,368 to 6,278 s each on 4 vCPUs (AMD EPYC, Intel Xeon).", "r²SCAN relaxation, 126 runs (180 atoms): 95 to 953 s each on 16 vCPUs (AMD EPYC, Intel Xeon).", "HSE06 single point, 4 runs (180 atoms): 495 to 912 s each on 16 vCPUs (AMD EPYC, Intel Xeon)."]}